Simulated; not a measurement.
{"formula": "ZrOF2", "space_group": "Pca2_1", "property": "band gap under pressure", "method": {"name": "r²SCAN+rVV10, from cells of slightly less and more volume with the shape and atoms relaxed, at 0 K", "program": "dft", "known_error": "In our tests of r²SCAN on nine mostly stiff crystals without moments, the gap's dE/d ln V was on average 1.0 eV from the measured one and its dE/dP 7 meV per GPa, though a soft crystal's error per GPa can be many times that."}, "notes": ["Its molecules, chains or layers are only weakly bound to one another, so the modulus, and any slope per GPa, is rough.", "The remaining notes are on the crystal's structure and ground state.", "The gap of a halide in r²SCAN+rVV10 is typically 25 to 35% too narrow, by our tests."], "caution": "Some of these results are doubtful; see the notes after them.", "values": {"gap_slope_with_pressure_meV_per_GPa": 14.4, "gap_slope_with_log_volume_eV": -0.65, "least_direct_gap_slope_with_log_volume_eV": -2.33, "hydrostatic_bulk_modulus_GPa": 45.0}, "structure": {"cell": {"a": 5.267, "b": 7.444, "c": 4.997}, "sites": [["Zr", "4a", 0.0247, 0.1815, 0], ["O", "4a", 0.1449, 0.0388, 0.3427], ["F", "4a", 0.1831, 0.3361, 0.6978], ["F", "4a", 0.2063, 0.7037, 0.7941]], "relaxed_in": "r²SCAN+rVV10", "starting_structure": "a calculated one from the Open Quantum Materials Database"}, "ground_state": {"method": "r²SCAN+rVV10", "program": "dft", "energy_above_hull_meV_per_atom": 52, "band_gap_eV": 4.75, "magnetic_order": "none"}, "notes_on_the_results": {"notes": ["With 2% less and more volume (steps of 0.02 in ln V), and the shape and atoms relaxed, the pressure changes by +1.02 and −0.78 GPa, which is a bulk modulus of 45.0 GPa. Each 1% of volume changes a by 0.17%, b by 0.71% and c by 0.13%.", "The r²SCAN+rVV10 gap changes by +15 meV when squeezed and by −11 meV when stretched, so dE/d ln V is −0.65 eV and dE/dP is 14.4 meV per GPa.", "The least direct gap changes by +50 meV when squeezed and by −43 meV when stretched, so its dE/d ln V is −2.33 eV and its dE/dP is 51.8 meV per GPa.", "In this method a strain lowers the structure's energy, so it is mechanically unstable, and these results are for it with its symmetry kept.", "A slope of under 1 eV in the volume is within the method's error, so even its sign is unsure."]}, "run_times": {"this_property": ["r²SCAN+rVV10 relaxation in a fixed cell, 8 runs (16 atoms, 200 k-points): from 8 s (1 step) to 27 s (6 steps) on 16 vCPUs (AMD EPYC), summing to 2.3 min.", "r²SCAN+rVV10 single point with band energies, 3 runs (16 atoms, 75 k-points, bands at 44 k-points): 5 to 7 s each on 16 vCPUs (AMD EPYC), summing to 18 s.", "Together these used 42 vCPU-minutes."]}}